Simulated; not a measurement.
{"material": "amorphous Al₅₃B₂₆Na₁₂Si₉ oxide", "family": "silicate glasses and oxynitrides", "design": {"base": "Al", "second": "Si", "second_percent": 9, "third": "B", "third_percent": 26, "fourth": "Na", "fourth_percent": 12, "nitrogen": 0}, "nominal_atomic_percent": {"Al": 21.86, "B": 10.72, "Na": 4.95, "O": 58.76, "Si": 3.71}, "method": "The learned potential PET-MAD-S 1.6 cooled 6 melts of about 100 atoms (starting temperature 3400 to 4000 K) at 92 to 110 K/ps, with its pressure corrected to DFT's, to 45% of their starting temperature, and then to 300 K in a few ps. r²SCAN+rVV10 then relaxed each glass's atoms and volume at 0 K. Springs kept the hot anions from pairing. So fast a quench leaves more disorder than a real glass has, and the composition may really crystallise or unmix. VASP then calculated the cells in r²SCAN+rVV10 at one k-point, without spin. A cell counts as relaxed if no force is over 0.15 eV/Å. A learned potential proposes how the ions follow a strain or a field, and directions in which it slides are pinned. That can leave one cell's modulus a fifth too high. The moduli are Voigt's averages, an upper bound. Neighbours are counted within 1.32 times the cation's usual distance to its three nearest anions, and their means are over the cations. The mean bond length averages each kind of bond's median. The formation energy is from the elements' crystals and molecules, whose runs had their own cutoff and k-meshes, with no correction. The electrons' responses are plain r²SCAN's. The spectrum is of independent electrons on a finer mesh, with the empty bands raised by HSE06's shift. Tauc's line is fitted where α is 30,000 to 200,000 per cm, and no gap is given where it ends well below the cells' lowest transitions. The index is at 633 nm, from ε∞ in a finite field, with that spectrum's dispersion.", "check_against_measurements": {"summary": "Against measurements on dense films and bulk glasses of oxides and oxynitrides, this method's mean error, and its root-mean-square error in a change, were: density 1% low and 5% (45 cases); Young's modulus 18% low and 21% (29 cases); index 1% high and 3% (34 cases); dielectric constant κ 3% low and 37% (76 cases); Tauc gap 13% low and 23% (31 cases, and 1 with no value). Over amorphous materials of all sorts, they were 1% high and 2% for 50 bond lengths, and 1% high and 13% for 53 coordination numbers. No formation energy or thermal conductivity was compared.", "properties": {"density": {"bar": "met", "least_change_taken_as_resolved": "12%"}, "Young's modulus": {"bar": "missed, with an error in a change of 21% (23% among films), against a bar of 11% and 64% for predicting no change", "least_change_taken_as_resolved": "26%"}, "refractive index": {"bar": "missed, with an error in a change of 4.1% among films, against a bar of 3.5% and 19% for predicting no change", "least_change_taken_as_resolved": "7%"}, "dielectric constant κ": {"bar": "missed, with an error in a change of 37% (45% among films), against a bar of 15% and 90% for predicting no change", "least_change_taken_as_resolved": "57%"}, "Tauc gap": {"bar": "missed, with an error in a change of 23%, against a bar of 9% and 39% for predicting no change", "least_change_taken_as_resolved": "26%"}, "mean bond length": {"bar": "missed, with an error in a change of 2.7% among films, against a bar of 2% and 22% for predicting no change", "least_change_taken_as_resolved": "4%"}, "mean coordination number": {"bar": "missed, with an error in a change of 13% (15% among films), against a bar of 10% and 69% for predicting no change", "least_change_taken_as_resolved": "17%"}}}, "density_g_per_cm3": {"mean": 2.566, "standard_error": 0.066, "cells": 6}, "youngs_modulus_gpa": {"mean": 78.014, "standard_error": 5.982, "cells": 6}, "refractive_index": {"mean": 1.568, "standard_error": 0.011, "cells": 4}, "static_dielectric_constant": {"mean": 6.442, "standard_error": 0.117, "cells": 4}, "tauc_gap_ev": {"mean": 6.173, "standard_error": 0.07, "cells": 4}, "mean_coordination": {"mean": 4.153, "standard_error": 0.047, "cells": 6}, "mean_bond_length_angstrom": {"mean": 1.811, "standard_error": 0.011, "cells": 6}, "formation_energy_ev_per_atom": {"mean": -2.933, "standard_error": 0.006, "cells": 6}, "reuss_lower_bound_on_youngs_modulus_gpa": 60.927, "neighbours": {"Al": {"O": {"number": 4.351, "median_distance_angstrom": 1.785}}, "B": {"O": {"number": 3.015, "median_distance_angstrom": 1.372}}, "Na": {"O": {"number": 5.867, "median_distance_angstrom": 2.477}}, "O": {"Al": {"number": 1.615, "median_distance_angstrom": 1.785}, "B": {"number": 0.555, "median_distance_angstrom": 1.372}, "Na": {"number": 0.499, "median_distance_angstrom": 2.477}, "Si": {"number": 0.249, "median_distance_angstrom": 1.621}}, "Si": {"O": {"number": 4.0, "median_distance_angstrom": 1.621}}}, "spectrum": {"note": "Near and below the gap it includes the defect states that so fast a quench leaves.", "photon_energy_ev": [5.2, 5.7, 6.2, 6.7, 7.2, 7.7, 8.2, 8.7, 9.2], "epsilon_2": [0.0, 0.002, 0.021, 0.083, 0.186, 0.339, 0.506, 0.794, 1.091]}, "notes_on_the_results": {"remarks": ["HSE06's highest filled and lowest empty levels at Γ, which may be a defect's, lie 5.88, 5.58, 5.81, 6.07 eV apart in the cells. It puts the six levels on each side of the gap 1.14 eV further apart, on average, than r²SCAN does.", "Tauc's line is fitted to the cells' mean r²SCAN spectrum of independent electrons, raised by that much, where α is 30,000 to 200,000 cm⁻¹. α first reaches 10,000 cm⁻¹ at 6.60 eV and 100,000 cm⁻¹ at 8.00 eV.", "The cells' own indices are 1.573, 1.561, 1.545, 1.595, and those cells' mean density is 2.598 g/cm³."]}, "run_times": ["melt and quench on the learned potential PET-MAD-S 1.6 (with VASP's single points, to correct its pressure), 6 runs (97 to 102 atoms): 5,121 to 8,790 s each on 4 vCPUs (AMD EPYC).", "r²SCAN+rVV10 relaxation in VASP, 6 runs (97 to 102 atoms): 332 to 1,065 s each on 16 vCPUs (AMD EPYC, Intel Xeon).", "r²SCAN response to a field in VASP, 4 runs (97 to 102 atoms): 527 to 1,454 s each on 16 vCPUs (AMD EPYC, Intel Xeon).", "r²SCAN+rVV10 force constants in VASP, 4 runs (97 to 102 atoms): 799 to 1,468 s each on 16 vCPUs (AMD EPYC).", "r²SCAN+rVV10 elastic constants in VASP, 6 runs (97 to 102 atoms): 1,076 to 2,509 s each on 16 vCPUs (AMD EPYC, Intel Xeon).", "HSE06 levels in VASP, 4 runs (97 to 102 atoms): 78 to 185 s each on 16 vCPUs (Intel Xeon).", "r²SCAN optical spectrum in VASP, 4 runs (97 to 102 atoms): 510 to 1,225 s each on 16 vCPUs (AMD EPYC, Intel Xeon)."]}